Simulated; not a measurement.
{"molecule": "Mg(OH)(OEt)", "what": "The cross section and rate for the ionisation of ethoxo(hydroxo)magnesium by electrons, with its polarisability, in the gas", "formula": "C2H6MgO2", "ligands": {"OH": "hydroxo", "OEt": "ethoxo"}, "about": "Each species is calculated as one molecule in vacuum, in its lowest form found. Molecules are chosen to fill series, and some have never been made.", "series": ["The ions of M(OH)(OEt), in the gas", "The ions of Mg(OEt)X, in the gas", "The ions of Mg(OH)X, in the gas", "The ions of Mg(OH)₂₋ₙ(OEt)ₙ, in the gas"], "method": {"structure": "The lowest form found of the neutral, a singlet, from starts that the learned potential OrbMol-v2 proposed. It was relaxed in ωB97X-D3(BJ), in PySCF.", "cross_section": "The binary-encounter-Bethe (BEB) model of Kim and Rudd (Phys. Rev. A 50, 3954), a formula with no fitted constant, on the binding and kinetic energies of Hartree–Fock orbitals from PySCF 2.15.1. Those are in def2-TZVP. The level with the largest share (98%) of the orbital that ωB97X-D3(BJ)'s ion lacks is moved to ωB97M-V's vertical ionisation energy, as is any that lies above that, and the others keep Hartree–Fock's energies, which are often too deep. The rates depend strongly on those levels, so they're rougher than the peak. It's the total over all the ions that a collision gives, but leaves out excitation followed by autoionisation. Orbitals of like energies are listed together. Atoms beyond Ne have that basis uncontracted, and SBKJC core potentials, after Huo and Kim (Chem. Phys. Lett. 319, 576). Ionisation from those cores is left out.", "on_G₀W₀'s_levels": "The same sum, on ωB97X-D3(BJ)'s orbitals in that basis, with their binding energies from PySCF's G₀W₀ (density-fitted, by analytic continuation), and with no level moved. Each estimates a band of the photoelectron spectrum, without spin–orbit coupling, though beyond about 20 eV a real band often breaks up into satellites. Levels that DFT puts deeper than 40 eV only keep DFT's energies, and are marked so. A level's make-up is Löwdin's, in the free atoms' orbitals.", "dipole_and_polarisability": "ωB97M-V without its VV10 term, in PySCF, with all electrons in x2c-TZVPPall and diffuse functions. The polarisability is the electronic part alone, from the dipole in small static fields."}, "checks_against_measurements": ["On 13 measured peak cross sections of main-group molecules (etchants, CO2 and halides of Si, Ga, Ge and Sn), BEB on Hartree–Fock's levels is off by a mean of 1.54 Å² (20.6%), and it misses the limits that were set beforehand (20% in values, 50% in their differences, and 85% of those with the right sign). Its mean signed error is -9.8%, and its largest is 3.71 Å². Its differences between related molecules are 38% off, and 10 of the 11 that are clearly not zero have the right sign. On those 13, BEB on G₀W₀'s levels is off by 22.7%, and misses the limits too. On 7 more (alcohols, oxides of nitrogen and C2H2), which are too few to judge, the two are off by 12.5% and 20.6%, or 16.1% and 19.5% with a rough value for SiMe4.", "The rates, and the cross sections away from the peak, aren't checked.", "On 240 measured photoelectron bands up to 20 eV, of 50 small closed-shell molecules with no metal (matched in order), G₀W₀ is off by a mean of 0.24 eV (1.6%) and at most 1.0 eV, which passes the limit of 3% that was set beforehand. On 58 measured first bands of closed shells, many with heavy atoms, G₀W₀ is off by a mean of 0.15 eV (1.3%) and at most 0.5 eV, which passes the limit of 3% that was set beforehand. Radicals' aren't checked.", "On 16 measured polarisabilities (of hydrides, halides, three metallocenes and OsO4), ωB97M-V is off by a mean of 0.31 Å³ (3.6%), which passes the limit of 6% that was set beforehand, as do its trends. It had no case like this one, so this counts as unchecked."], "vertical_ionisation_energy_eV": {"ωB97M-V": 9.51, "PBE0-D3(BJ)": 9.22, "r²SCAN-D4": 8.91, "B2GP-PLYP-D3(BJ)": 9.64, "CCSD(T)": 9.69}, "Hartree–Fock_orbitals_[binding_eV,kinetic_eV,electrons]": [[10.9, 50.5, 4, "moved to the ionisation energy"], [12.2, 55.5, 4], [13.8, 32.6, 4], [15.1, 42.2, 2], [16.5, 40.6, 2], [16.8, 28.0, 2], [17.2, 49.5, 2], [22.0, 39.3, 2], [26.7, 39.6, 2], [33.8, 72.7, 2], [34.7, 68.7, 2], [305.5, 436.0, 4], [557.5, 794.4, 4]], "BEB_cross_section_Å²": {"10 eV": 0.107, "12 eV": 0.565, "15 eV": 1.66, "20 eV": 4.08, "30 eV": 7.69, "50 eV": 10.8, "70 eV": 11.6, "100 eV": 11.5, "200 eV": 9.29, "500 eV": 5.54, "1000 eV": 3.38}, "its_peak": {"eV": 78, "Å²": 11.7}, "BEB_rate_coefficient_for_Maxwellian_electrons_m³_per_s": {"kT = 2 eV": {"value": 3.1e-16, "with_the_methods'_highest_and_lowest_ionisation_energies": [2.8e-16, 4.2e-16]}, "kT = 3 eV": {"value": 2.4e-15, "with_the_methods'_highest_and_lowest_ionisation_energies": [2.2e-15, 2.9e-15]}, "kT = 5 eV": {"value": 1.5e-14, "with_the_methods'_highest_and_lowest_ionisation_energies": [1.5e-14, 1.7e-14]}, "kT = 10 eV": {"value": 7.8e-14, "with_the_methods'_highest_and_lowest_ionisation_energies": [7.7e-14, 8.4e-14]}}, "on_G₀W₀'s_levels": {"G₀W₀_levels_[binding_eV,kinetic_eV,electrons,make-up]": [[9.8, 53.3, 4, "72% O 2p"], [11.0, 55.9, 4, "98% O 2p"], [13.1, 32.8, 4, "48% C 2p, 36% H 1s"], [14.0, 41.7, 2, "55% C 2p, 32% O 2p"], [15.4, 42.8, 2, "45% O 2p, 31% C 2p"], [15.7, 27.3, 2, "60% C 2p, 26% H 1s"], [16.1, 49.0, 2, "68% O 2p"], [19.9, 40.7, 2, "30% H 1s, 30% C 2s"], [23.5, 41.1, 2, "49% C 2s, 27% H 1s"], [29.4, 70.9, 4, "71% O 2s"], [279.5, 435.5, 4, "99% C 1s", "DFT's"], [521.2, 793.9, 4, "100% O 1s", "DFT's"]], "BEB_cross_section_Å²": {"10 eV": 0.0354, "12 eV": 0.581, "15 eV": 1.91, "20 eV": 4.65, "30 eV": 8.55, "50 eV": 11.9, "70 eV": 12.6, "100 eV": 12.4, "200 eV": 10.0, "500 eV": 5.94, "1000 eV": 3.62}, "its_peak": {"eV": 76, "Å²": 12.7}, "BEB_rate_coefficient_for_Maxwellian_electrons_m³_per_s": {"kT = 2 eV": 3.2e-16, "kT = 3 eV": 2.6e-15, "kT = 5 eV": 1.7e-14, "kT = 10 eV": 8.7e-14}, "agreement": "Its first level, at 9.81 eV, is 3% above ωB97M-V's vertical ionisation energy. Its peak is 9% above that on Hartree–Fock's levels, and its rate at kT = 3 eV is 9% above theirs."}, "in_ωB97M-V": {"dipole_moment_D": 0.46, "mean_polarisability_Å³": 8.16}, "atoms_in_ωB97X-D3(BJ)_Å": "Mg 0.000 0.000 0.000; O -0.985 1.038 -1.039; H -1.211 1.647 -1.731; C 0.300 -2.569 2.803; C 1.431 -1.941 2.000; O 0.962 -1.038 1.056; H 0.687 -3.278 3.542; H -0.266 -1.796 3.333; H -0.387 -3.104 2.141; H 2.006 -2.738 1.505; H 2.126 -1.437 2.689", "run_times": ["ωB97X-D3(BJ) relaxations of a neutral species, with its vibrations, and its single points in four functionals and with spin–orbit coupling, and its ions at that structure, its Hartree–Fock orbitals and its dipole in small fields, in PySCF (11 atoms): 438 s on 4 vCPUs (AMD EPYC).", "ωB97X-D3(BJ) single points of a neutral and its cation, with the neutral's Hartree–Fock orbitals and G0W0 levels, in PySCF (11 atoms): 32 s on 4 vCPUs (Intel Xeon)."]}